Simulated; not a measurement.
{"formula": "AgGaSe2", "space_group": "I-42d", "property": "self-trapping of a carrier as a small polaron", "of": {"carrier": "hole"}, "method": {"name": "r²SCAN+rVV10 supercell at one k-point, searched from several distortions in PBEsol, with the carrier's self-interaction avoided by taking its energy from an orbital of the distorted, neutral cell and its forces from a run with a twentieth of it", "program": "VASP 6.6.1, with our DFT code for the permittivities", "known_error": "In 34 cases in oxides and halides, of which only three were free holes, it agreed with measurement on whether a carrier traps itself."}, "notes": ["A starting distortion around a single atom was calculated for Se and Ag, and for no other element.", "The remaining notes are on the crystal's structure and ground state.", "r²SCAN+rVV10 puts Cu's and Ag's filled d levels too high, so such a compound's gap is typically 0.6 to 1.1 eV too narrow, and can close."], "structure": {"cell": {"a": 5.989, "c": 10.916}, "sites": [["Ag", "4a", 0, 0, 0], ["Ga", "4b", 0, 0, 0.5], ["Se", "8d", 0.2813, 0.25, 0.125]], "relaxed_in": "r²SCAN+rVV10", "starting_structure": "a calculated one from the Open Quantum Materials Database"}, "values": {"trapping_energy_eV": 0.0}, "ground_state": {"method": "r²SCAN+rVV10", "program": "our DFT code", "energy_above_hull_meV_per_atom": 0, "magnetic_order": "none"}, "notes_on_the_results": {"notes": ["The supercell has 48 atoms, and its images lie 10.9 Å apart. In that cell, at one mean-value k-point, away from Γ, VASP relaxed five starting distortions with PBEsol, in which none bound the hole, and then the likeliest of them with r²SCAN+rVV10. In r²SCAN+rVV10, at that k-point, the undistorted cell's highest filled orbital is 56% on Se and 39% on Ag, counting only what lies within spheres about the atoms.", "No self-trapped hole was found. From the likeliest starting structure it spread too far to count as localised in both functionals, even when the forces that it exerts on the atoms were artificially increased. So the trapping energy is given as 0. A large polaron, wider than the cell, isn't ruled out.", "The remaining notes are on the crystal's structure and ground state.", "The crystal's relaxation began in space group Cc with 8 atoms in the primitive cell, and ended within 0.03 Å of the higher symmetry of space group I-42d.", "An estimate puts this formula's other structure higher. It rests on a stored DFT result in our DFT code's r²SCAN+rVV10."]}, "run_times": {"this_property": ["Our DFT code, r²SCAN single point, 2 runs (8 atoms): 10 s (60 k-points) and 26 s (200 k-points) on 4 vCPUs (AMD EPYC).", "Our DFT code, r²SCAN single point with band energies (8 atoms, 120 k-points, bands at 172 k-points): 15 s on 16 vCPUs (AMD EPYC).", "Our DFT code, r²SCAN single point with band energies (8 atoms, 120 k-points, bands at 5 k-points): 19 s on 4 vCPUs (AMD EPYC).", "Our DFT code, r²SCAN DFPT Γ-point phonons, permittivity and Born charges with their ground state (8 atoms, 120 k-points, further k-points of its own for the field's response): 1.8 min on 16 vCPUs (AMD EPYC).", "pydefect, finite-size charge corrections, 2 runs: 2 s each on 4 vCPUs (Intel Xeon)."]}}